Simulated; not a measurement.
{"formula": "CoPt9Zn2", "space_group": "P4/mmm", "property": "plasma frequency and Fermi velocity", "method": {"name": "r²SCAN", "program": "The DFT code and BoltzTraP2 26.3.1", "known_error": "In our tests on 28 metals, its plasma frequencies missed the measured ones by 13% in the median and were mostly too high, most of all in the magnets Fe and FeSn, at 1.7 and 2.6 times the measured."}, "notes": ["BoltzTraP2 interpolated the bands from 2669 irreducible k-points. The sums over the Fermi surface are at 300 K, without spin–orbit coupling. The plasma frequency is Drude's, unscreened. All electrons are taken to have one mean free path λ, which isn't calculated. Correlations that make electrons heavier are left out.", "These are the figures of the magnetic order that is given, and can change much with that order.", "The remaining notes are on the crystal's structure and ground state.", "r²SCAN can give a metal moments that are too large, or that the real one lacks, and can choose the wrong order."], "structure": {"cell": {"a": 3.883, "c": 11.658}, "sites": [["Co", "1a", 0, 0, 0], ["Pt", "1c", 0.5, 0.5, 0], ["Pt", "2e", 0, 0.5, 0.5], ["Pt", "2h", 0.5, 0.5, 0.332], ["Pt", "4i", 0, 0.5, 0.1643], ["Zn", "2g", 0, 0, 0.3339]], "relaxed_in": "r²SCAN", "starting_structure": "a calculated one from the Alexandria database"}, "values": {"plasma_frequency_eV": 4.7, "rms_fermi_velocity_1e5_m_per_s": 4.06, "resistivity_times_mean_free_path_1e-16_ohm_m2": 9.76, "lowest_plasma_frequency_eV": 4.03, "highest_plasma_frequency_eV": 5.01, "resistivity_times_mean_free_path_along_best_axis_1e-16_ohm_m2": 8.63, "resistivity_times_mean_free_path_along_worst_axis_1e-16_ohm_m2": 13.3}, "ground_state": {"method": "r²SCAN", "program": "dft", "energy_above_hull_meV_per_atom": 0, "magnetic_order": "antiferromagnetic"}, "notes_on_the_results": {"notes": ["The plasma frequency is 5.01 eV in the ab plane and 4.03 along c, with a root mean square of 4.70. On their own k-mesh, these sums have 0.75 states per eV and atom at the Fermi level.", "The resistivity times λ is 8.63 × 10⁻¹⁶ Ω m² in the ab plane and 13.3 along c, with a harmonic mean of 9.76."]}, "run_times": {"this_property": ["r²SCAN single point with band energies, 30 runs (24 atoms, 243 k-points, spin-polarised): from 90 s (bands at 30 k-points) to 4.6 min (bands at 230 k-points) on 16 vCPUs, summing to 88 min.", "BoltzTraP2, band interpolation and Boltzmann transport, 6 runs (24 atoms, 30 bands): from 6 s (30 irreducible k-points) to 66 s (2,669 irreducible k-points) on 4 vCPUs (AMD EPYC), summing to 1.9 min.", "Together these used 24 vCPU-hours."]}}